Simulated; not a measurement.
{"formula": "KSbI4", "space_group": "C2/m", "property": "band gap under pressure", "method": {"name": "r²SCAN+rVV10, from cells of slightly less and more volume with the shape and atoms relaxed, at 0 K", "program": "dft", "known_error": "In our tests of r²SCAN on nine mostly stiff crystals without moments, the gap's dE/d ln V was on average 1.0 eV from the measured one and its dE/dP 7 meV per GPa, though a soft crystal's error per GPa can be many times that."}, "notes": ["Its molecules, chains or layers are only weakly bound to one another, so the modulus, and any slope per GPa, is rough.", "The slopes leave out spin–orbit coupling, which can change them.", "The remaining notes are on the crystal's structure and ground state.", "The gap of a halide in r²SCAN+rVV10 is typically 25 to 35% too narrow, by our tests.", "With spin–orbit coupling a gap in r²SCAN+rVV10 is usually too narrow, so it needn't be nearer the real one than the gap without."], "caution": "Some of these results are doubtful; see the notes after them.", "values": {"gap_slope_with_pressure_meV_per_GPa": -28.9, "gap_slope_with_log_volume_eV": 0.36, "least_direct_gap_slope_with_log_volume_eV": 0.04, "hydrostatic_bulk_modulus_GPa": 12.3}, "structure": {"cell": {"a": 13.803, "b": 4.432, "c": 8.592, "beta": 103.79}, "sites": [["K", "2a", 0, 0, 0], ["Sb", "2d", 0, 0.5, 0.5], ["I", "4i", 0.1283, 0, 0.404], ["I", "4i", 0.3623, 0, 0.17]], "relaxed_in": "r²SCAN+rVV10", "starting_structure": "a calculated one from the Alexandria database"}, "ground_state": {"method": "r²SCAN+rVV10", "program": "dft", "energy_above_hull_meV_per_atom": 47, "band_gap_eV": 1.68, "band_gap_with_spin_orbit_eV": 1.43, "magnetic_order": "none"}, "notes_on_the_results": {"notes": ["With 2% less and more volume (steps of 0.02 in ln V), and the shape and atoms relaxed, the pressure changes by +0.27 and −0.23 GPa, which is a bulk modulus of 12.3 GPa. Each 1% of volume changes a by 0.42%, b by 0.26% and c by 0.31%, and the angles too.", "The r²SCAN+rVV10 gap changes by −8 meV when squeezed and by +6 meV when stretched, so dE/d ln V is 0.36 eV and dE/dP is −28.9 meV per GPa.", "The least direct gap changes by −1 meV when squeezed and by +1 meV when stretched, so its dE/d ln V is 0.04 eV and its dE/dP is −2.9 meV per GPa.", "A slope of under 1 eV in the volume is within the method's error, so even its sign is unsure."]}, "run_times": {"this_property": ["r²SCAN+rVV10 relaxation in a fixed cell, 9 runs (6 atoms, 200 k-points): from 8 s (1 step) to 37 s (3 steps) on 16 vCPUs (Intel Xeon), summing to 2.6 min.", "r²SCAN+rVV10 single point with band energies, 3 runs (6 atoms, 36 k-points, bands at 49 k-points): 16 to 34 s each on 4 vCPUs (Intel Xeon), summing to 66 s.", "Together these used 45 vCPU-minutes."]}}